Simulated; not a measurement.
{"formula": "TiV2B4", "space_group": "Immm", "property": "relaxed structure and formation energy", "method": {"name": "r²SCAN", "program": "dft", "known_error": "On alloys and other crystals with few anions or none in our tests, it missed measured formation enthalpies by 0.05 eV per atom and volumes by 1.5% on average. Its competing phases and elements may have used one too. Put on one zero, their energies agreed within 0.13 meV per atom in nine of ten, but about one magnetic run in fifty ended in another state."}, "notes": ["A learned potential took the relaxation's first steps, and DFT finished it. No distortion of lower symmetry was looked for, except any that an order of spins or orbitals brings, so the crystal may be unstable against one.", "The hull is built from a list of measured and predicted phases of these elements, in the same method. Most of those were relaxed by a learned potential and then loosely by DFT, which in a few left the potential's cell as it was.", "In our tests the cohesive energies of 22 transition metals missed by 0.4 eV per atom on average, and a compound carries its elements' errors in proportion.", "The states at the Fermi level are averaged over about 0.1 eV.", "A label such as B1 counts that element's sites, in the structure's order.", "The formation energy is relative to ω-Ti (lower in r²SCAN than its usual form), bcc V and α-rhombohedral B.", "Our list of phases has no other structure of this formula, so none was compared."], "structure": {"cell": {"a": 2.99, "b": 3.097, "c": 13.251}, "sites": [["Ti", "2a", 0, 0, 0], ["V", "4j", 0.5, 0, 0.1882], ["B", "4i", 0, 0, 0.4335], ["B", "4j", 0.5, 0, 0.3623]], "relaxed_in": "r²SCAN", "before_relaxation": {"source": "a calculated one from the Alexandria database", "space_group": "Immm", "cell": {"a": 2.998, "b": 3.114, "c": 13.288}, "sites": [["Ti", "2a", 0, 0, 0], ["V", "4j", 0.5, 0, 0.1878], ["B", "4i", 0, 0, 0.4334], ["B", "4j", 0.5, 0, 0.3626]]}}, "values": {"formation_energy_eV_per_atom": -0.98, "energy_above_hull_meV_per_atom": 22, "cohesive_energy_eV_per_atom": 6.52, "band_gap_eV": 0.0, "states_at_fermi_level_per_eV_per_atom": 0.17, "unenhanced_sommerfeld_coefficient_mJ_per_K2_per_mol_of_atoms": 0.41, "density_g_per_cm3": 5.22, "volume_Å3_per_atom": 8.77, "magnetic_order": "none", "dimensions_of_bonding": 3, "is_polar": false, "nearest_neighbours_Å": {"B–B": 1.76, "V–B": 2.24, "Ti–B": 2.33}, "neighbours": {"Ti": "12 B (8 at 2.33 and 4 at 2.39 Å), 4 V at 2.91 Å and 4 Ti (2 at 2.99 and 2 at 3.10 Å)", "V": "7 B (2 at 2.24, 4 at 2.25 and 1 at 2.31 Å), 8 V (4 at 2.71, 2 at 2.99 and 2 at 3.10 Å) and 2 Ti at 2.91 Å", "B1": "3 B (1 at 1.76 and 2 at 1.77 Å), 2 V at 2.24 Å and 4 Ti at 2.33 Å", "B2": "2 B at 1.77 Å (115° apart), 5 V (4 at 2.25 and 1 at 2.31 Å) and 2 Ti at 2.39 Å"}, "lowest_mixture_of_other_formulas": [{"formula": "VB", "space_group": "Cmcm", "share_of_atoms": 0.571, "formation_energy_eV_per_atom": -0.917, "structure_is_from": "the Materials Project"}, {"formula": "TiB2", "space_group": "P6/mmm", "share_of_atoms": 0.429, "formation_energy_eV_per_atom": -1.115, "structure_is_from": "the Materials Project"}], "energy_above_that_mixture_meV_per_atom": 22}, "notes_on_the_results": {"notes": ["The relaxed crystal is itself among the listed phases, one from Alexandria.", "No lower state came from starting with parallel spins.", "Its electrons could fill whole bands, but these overlap the next by at least 0.72 eV."]}, "run_times": {"relaxation_and_ground_state": ["The learned potential PET-OMat, first guess at the structure, which DFT may not use (7 atoms): 10 s on 4 vCPUs (AMD EPYC).", "r²SCAN single point, 5 runs (7 atoms): from 8 s (144 k-points, spin-polarised) to 21 s (1,600 k-points) on 4 vCPUs (AMD EPYC), summing to 66 s.", "r²SCAN relaxation (7 atoms, 640 k-points, 7 steps): 18 s on 4 vCPUs (AMD EPYC).", "r²SCAN single point with band energies (7 atoms, 720 k-points, bands at 534 k-points): 8 s on 16 vCPUs (AMD EPYC).", "Together these used 8.4 vCPU-minutes."]}}